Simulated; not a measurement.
{"formula": "RaSeO3", "space_group": "P2_1/m", "property": "relaxed structure and formation energy", "method": {"name": "r²SCAN", "program": "dft", "known_error": "On oxides and halides in our tests, it missed measured formation enthalpies by 0.07 eV per atom and volumes by 1% on average."}, "notes": ["A learned potential took the relaxation's first steps, and DFT finished it. No distortion of lower symmetry was looked for, except any that an order of spins or orbitals brings, so the crystal may be unstable against one.", "The values with spin–orbit coupling rest on a further run, with no atom moved. All the others leave it out.", "The hull is built from a list of measured and predicted phases of these elements, in the same method. Most of those were relaxed by a learned potential and then loosely by DFT, which in a few left the potential's cell as it was.", "A label such as O1 counts that element's sites, in the structure's order.", "The formation energy is relative to bcc Ra, trigonal Se and O₂ molecules.", "Nearly all the compounds of Ra from which the hull is built are copies of like elements' compounds, so a missing competing phase is likelier than usual.", "Radium has no stable isotope, so this crystal is radioactive.", "The gap in r²SCAN is typically 20 to 30% too narrow, by our tests."], "values": {"formation_energy_eV_per_atom": -2.013, "energy_above_hull_meV_per_atom": 0, "cohesive_energy_eV_per_atom": 4.52, "band_gap_eV": 4.47, "gap_is_direct": true, "least_direct_gap_eV": 4.47, "density_g_per_cm3": 6.25, "volume_Å3_per_atom": 18.77, "magnetic_order": "none", "formation_energy_with_spin_orbit_eV_per_atom": -2.009, "band_gap_with_spin_orbit_eV": 4.46, "least_direct_gap_with_spin_orbit_eV": 4.46, "dimensions_of_bonding": 3, "is_polar": false, "nearest_neighbours_Å": {"Se–O": 1.7, "Ra–O": 2.86}, "neighbours": {"Ra": "9 O at 2.86 to 3.15 Å", "Se": "3 O at 1.70 Å [SeO₃ trigonal pyramid]", "O1": "1 Se at 1.70 Å and 3 Ra (1 at 2.90 and 2 at 3.15 Å)", "O2": "1 Se at 1.70 Å and 3 Ra (1 at 2.86, 1 at 2.91 and 1 at 2.93 Å)"}, "lowest_mixture_of_other_formulas": [{"formula": "RaSeO4", "space_group": "Pnma", "share_of_atoms": 0.9, "formation_energy_eV_per_atom": -1.843, "structure_is_by_analogy": true}, {"formula": "RaSe", "space_group": "Fm-3m", "share_of_atoms": 0.1, "formation_energy_eV_per_atom": -2.247, "structure_is_by_analogy": true}], "energy_above_that_mixture_meV_per_atom": -129}, "structure": {"cell": {"a": 4.838, "b": 5.765, "c": 7.051, "beta": 107.38}, "sites": [["Ra", "2e", 0.1561, 0.25, 0.2903], ["Se", "2e", 0.4327, 0.25, 0.8363], ["O", "2e", 0.7977, 0.25, 0.8785], ["O", "4f", 0.3251, 0.0209, 0.6796]], "relaxed_in": "r²SCAN", "before_relaxation": {"source": "a guess, made by putting other elements into another crystal's structure, with its cell estimated from like compounds, by learned potentials and a fit to DFT's volumes", "space_group": "P2_1/m", "cell": {"a": 4.805, "b": 5.756, "c": 7.045, "beta": 107.52}, "sites": [["Ra", "2e", 0.1474, 0.25, 0.2927], ["Se", "2e", 0.4465, 0.25, 0.83], ["O", "2e", 0.8136, 0.25, 0.8645], ["O", "4f", 0.3322, 0.0204, 0.6708]]}}, "notes_on_the_results": {"notes": ["Through its 9 O, Ra shares edges with 8 Ra and 3 Se, and corners with 2 Ra and 3 Se. Through its 3 O, Se shares edges with 3 Ra, and corners with 3 Ra.", "Another structure of this formula, one built by analogy with a form of SrSeO₃, in space group Pnma, is level with the crystal, and has nearly the same volume.", "The relaxed crystal is itself among the listed phases, one built by analogy with a form of BaSeO₃.", "No moments survive from a start with parallel spins.", "The band gap is direct, at a point near k = (0.5, 0.3, −0.5). Here k is in the reciprocal axes of the conventional cell."]}, "run_times": {"relaxation_and_ground_state": ["The learned potential PET-MAD, first guess at the structure, which DFT may not use (10 atoms): 13 s on 4 vCPUs (Intel Xeon).", "r²SCAN single point, 3 runs (10 atoms): from 10 s (36 k-points) to 43 s (200 k-points) on 4 vCPUs, summing to 74 s.", "r²SCAN relaxation (10 atoms, 48 k-points, 7 steps): 35 s on 4 vCPUs (AMD EPYC).", "r²SCAN single point with band energies (10 atoms, 48 k-points, bands at 120 k-points): 11 s on 16 vCPUs (Intel Xeon).", "r²SCAN single point with band energies (10 atoms, 48 k-points, bands at 25 k-points): 16 s on 4 vCPUs (Intel Xeon).", "r²SCAN+SOC single point with band energies (10 atoms, 36 k-points, bands at 12 k-points): 28 s on 16 vCPUs (Intel Xeon).", "Together these used 20 vCPU-minutes."]}}